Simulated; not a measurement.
{"material": "amorphous SiO₂/largely crystalline HfO₂ with an oxide layer of 75% Sn and 25% Tc", "family": "dipole layers between amorphous silica and largely crystalline hafnia", "design": {"dopant": "Tc", "codopant": "Sn", "share": 75}, "added_cations_1e14_per_cm2": {"Sn": 5.44, "Tc": 1.81}, "method": "Learned potentials made this structure. NEP89 quenched the two films, and PET-MAD relaxed them, and then, with every mass set to 25 u, melted the middle of the stack at 5000 K, held it at 3200 K for 4.5 ps, cooled it to 1400 K in 9 ps and then to 100 K, and relaxed it. r²SCAN at 500 eV (PAW, Γ point, dipole correction) then relaxed it for up to 12 steps, towards 0.12 eV/Å. Atoms tagged 0 stayed where the potentials put them, and those tagged 2 moved as one body. The undoped stacks' and crystalline oxides' values were calculated beforehand in the DFT code, with the same PAW files. A threshold shift is the vacuum step of a blank, which is the same stack with a layer of HfO₂, less this stack's. In trials with Tc alone, no chain of bonds joined the silica to the hafnia in 8 of 11 cells. The shift of such a cell is that of two separate faces with the oxide between them, and not of a bonded gate stack.", "check_against_measurements": "This method missed its check: for six elements, differences between mean shifts were 0.32 V off, where 0.25 was allowed and predicting no change gives 0.44. That supports a large change's direction, and not its size. The other quantities are unchecked. No measured shift was compared for Sn. No measured shift was compared for Tc.", "limits": "There is no silicon channel, gate metal or fixed charge, and the layer was put at the interface by hand. The potentials have no explicit long-range electrostatics. PET-MAD's energies favour large dipoles more than r²SCAN's do, so it probably exaggerates differences between layers. The slab's free faces can set its gap. The melt's height is fixed by an assumed volume for each oxide, which the added thickness mostly repeats.", "note": "This is one small glass. Its step scatters from glass to glass by 0.6 to 1.2 V, depending on the layer, so only the mean of many is a prediction. A state's shares are as the DFT code divides it among the atoms, and another division would give other shares.", "zero_of_the_shifts": "The blank only adds HfO₂ to HfO₂, which should shift nothing, yet its vacuum step lies 0.26 ± 0.05 V from that of the stack with no layer, for an unknown cause. So the zero of these shifts is unsure by about that much, and those from the blank were mostly more negative than the measured ones.", "threshold_shift_of_all_cells_V": {"mean": 0.016, "standard_error": 0.079, "cells": 110, "mean_from_the_stack_with_no_layer": 0.303}, "r2SCAN": {"vacuum_step_hafnia_less_silica_eV": -1.584, "slab_gap_eV": 0.905, "highest_filled_state_shares": {"O": 0.95, "Si": 0.0, "Hf": 0.03, "Tc": 0.01, "Sn": 0.01}, "lowest_empty_state_shares": {"O": 0.46, "Si": 0.01, "Hf": 0.02, "Tc": 0.5, "Sn": 0.01}, "threshold_shift_V": 0.091, "largest_force_left_eV_per_angstrom": 0.892, "dopants": {"Sn": {"effective_coordination_number": 5.24, "oxygen_bond_angstrom": 2.039, "share_of_its_oxygens_on_Si": 0.11, "share_of_its_oxygens_on_Hf": 0.85}, "Tc": {"effective_coordination_number": 4.13, "oxygen_bond_angstrom": 1.737, "share_of_its_oxygens_on_Si": 0.11, "share_of_its_oxygens_on_Hf": 0.56}}, "Si_O_Si_bridges": 43, "oxygens_on_one_Si": 10, "O_O_bonds": 0}, "HSE06_on_that_structure": {"vacuum_step_hafnia_less_silica_eV": -1.715, "slab_gap_eV": 1.834}, "structure_from_the_learned_potentials": {"cell_angstrom": [10.5, 10.5, 30.0], "elements": "O Si Si O O Si Si O O Si O O Si O O O O O Si O O O O O O O O O Si O O Si O O O Si Si O O O Si O O O Si O O Si O O Si Si Si O Si O O O O Si O O Si Si Si O Si Si O O O O Hf Hf O Hf Hf O O O Hf Hf O O O O O O O O O O Hf O O O Hf Hf Hf O O O O O O Hf O Hf O O O O O O O O O Hf Hf Hf O O O Hf O O O Hf O O Hf Hf Hf O O Hf O O Hf O O Hf O Hf O O O O Tc O O O O Sn Sn O Tc Sn Sn O Sn O O O Sn O O O O O O", "tags": "100010111110100100110000101010101110111100001000010111000110101000100110121112112212122212122221121221112221121211222221211111121211212222111122111111111111111111111111111", "positions_angstrom": [[9.993, 0.081, 9.882], [2.773, 7.508, 6.055], [5.548, 6.995, 6.859], [3.584, 1.217, 7.8], [6.02, 4.764, 14.099], [3.217, 6.475, 8.565], [9.129, 5.483, 10.363], [2.255, 0.112, 9.804], [4.856, 0.02, 9.622], [4.592, 8.305, 12.015], [5.676, 3.587, 10.628], [2.497, 7.604, 7.654], [1.845, 9.481, 10.887], [8.548, 8.969, 5.897], [0.393, 4.509, 6.634], [8.667, 9.389, 12.057], [6.854, 7.806, 7.371], [10.115, 5.268, 8.996], [3.566, 0.921, 9.376], [1.746, 6.38, 12.386], [9.142, 8.653, 8.467], [6.147, 5.694, 6.097], [2.276, 0.732, 5.668], [8.913, 0.657, 7.434], [7.742, 2.559, 9.246], [10.33, 0.14, 5.29], [0.828, 10.086, 12.008], [8.212, 4.478, 7.341], [9.829, 0.002, 11.51], [4.796, 1.503, 5.518], [6.771, 2.273, 14.06], [2.027, 4.667, 6.587], [2.98, 6.722, 10.094], [9.189, 1.279, 12.234], [3.557, 2.168, 10.38], [0.05, 9.358, 8.888], [6.657, 3.79, 9.392], [9.995, 7.485, 13.215], [5.831, 8.644, 11.028], [7.393, 7.274, 13.238], [6.69, 4.342, 6.798], [7.545, 0.778, 5.174], [4.416, 7.71, 5.903], [2.776, 3.269, 6.178], [6.137, 10.177, 10.513], [5.593, 3.934, 7.94], [2.401, 5.958, 5.619], [9.656, 5.201, 7.449], [9.346, 6.672, 6.838], [6.266, 0.566, 11.846], [8.824, 0.057, 5.902], [4.267, 3.245, 11.32], [8.69, 7.746, 12.335], [0.949, 8.484, 9.929], [1.202, 10.078, 5.995], [2.55, 5.073, 8.075], [4.798, 6.534, 8.219], [8.801, 7.016, 10.872], [3.255, 4.478, 11.342], [6.364, 1.635, 5.931], [7.626, 5.008, 9.86], [6.475, 1.238, 7.513], [5.489, 3.236, 14.102], [3.366, 1.736, 6.284], [7.773, 1.135, 8.496], [0.888, 9.844, 7.585], [3.029, 6.039, 11.554], [8.456, 7.984, 7.163], [6.737, 3.186, 5.686], [3.189, 8.961, 11.564], [7.408, 10.45, 9.558], [1.851, 8.677, 5.402], [4.829, 3.166, 20.681], [4.654, 2.136, 24.4], [1.869, 7.467, 18.809], [8.14, 3.02, 20.703], [1.322, 8.554, 20.598], [2.903, 0.988, 24.825], [4.818, 9.909, 19.152], [2.924, 4.264, 21.109], [2.9, 10.053, 23.297], [6.406, 10.052, 23.296], [9.93, 2.143, 21.088], [4.653, 3.389, 22.819], [1.503, 1.882, 19.627], [6.406, 8.679, 24.766], [9.904, 8.678, 24.777], [8.164, 8.641, 22.814], [1.884, 7.712, 16.048], [2.901, 6.24, 24.826], [4.717, 7.015, 15.065], [4.654, 0.664, 23.01], [9.901, 4.798, 23.302], [8.153, 5.917, 23.006], [6.404, 0.987, 24.824], [8.867, 0.862, 15.096], [8.34, 8.66, 20.633], [4.653, 7.386, 24.397], [2.954, 5.912, 19.498], [1.145, 8.64, 22.814], [8.156, 3.391, 22.817], [9.953, 9.936, 21.115], [4.59, 4.598, 19.279], [6.364, 1.89, 20.91], [1.152, 0.668, 23.008], [2.9, 4.8, 23.304], [4.652, 5.914, 23.011], [10.27, 0.845, 19.487], [10.114, 7.427, 20.668], [6.405, 3.428, 24.772], [4.938, 7.034, 19.492], [8.155, 0.667, 23.005], [4.449, 9.551, 16.209], [1.074, 4.936, 19.362], [1.152, 3.389, 22.821], [2.899, 8.68, 24.765], [6.403, 6.239, 24.824], [8.155, 2.134, 24.399], [6.403, 4.801, 23.301], [7.299, 6.052, 14.797], [4.654, 8.639, 22.814], [2.875, 7.208, 21.026], [1.484, 5.128, 14.664], [2.823, 6.155, 15.544], [0.387, 2.762, 15.031], [6.48, 9.53, 21.113], [9.812, 4.622, 21.203], [8.155, 7.386, 24.397], [7.775, 6.855, 19.994], [9.899, 3.426, 24.775], [7.581, 0.704, 13.296], [4.765, 3.756, 17.31], [1.15, 7.387, 24.398], [8.331, 1.561, 19.3], [9.9, 6.235, 24.826], [9.903, 10.048, 23.299], [9.903, 0.983, 24.826], [1.151, 5.915, 23.01], [4.557, 8.698, 20.631], [8.632, 3.326, 16.474], [9.771, 9.136, 16.238], [6.388, 0.595, 19.093], [2.903, 3.429, 24.776], [1.152, 2.134, 24.403], [0.652, 9.591, 18.882], [8.057, 9.484, 18.833], [5.093, 2.274, 18.714], [2.881, 9.813, 21.172], [9.692, 2.117, 16.004], [6.751, 0.51, 17.144], [3.243, 5.164, 17.233], [8.994, 5.275, 14.511], [10.38, 1.362, 17.425], [9.67, 5.82, 19.51], [0.521, 8.148, 17.404], [4.807, 9.051, 13.462], [5.39, 8.711, 15.158], [7.955, 9.556, 16.684], [0.114, 5.607, 13.297], [6.84, 7.838, 16.158], [1.034, 3.417, 20.748], [9.697, 6.718, 17.766], [6.238, 5.063, 17.242], [4.518, 2.854, 12.86], [6.431, 5.671, 19.188], [4.643, 3.076, 15.486], [9.838, 4.759, 11.624], [6.34, 4.497, 21.085], [6.902, 9.76, 14.694], [4.368, 6.726, 12.234], [8.166, 4.419, 19.186]]}, "structure_after_r2SCAN": {"cell_angstrom": [10.5, 10.5, 30.0], "elements": "O Si Si O O Si Si O O Si O O Si O O O O O Si O O O O O O O O O Si O O Si O O O Si Si O O O Si O O O Si O O Si O O Si Si Si O Si O O O O Si O O Si Si Si O Si Si O O O O Hf Hf O Hf Hf O O O Hf Hf O O O O O O O O O O Hf O O O Hf Hf Hf O O O O O O Hf O Hf O O O O O O O O O Hf Hf Hf O O O Hf O O O Hf O O Hf Hf Hf O O Hf O O Hf O O Hf O Hf O O O O Tc O O O O Sn Sn O Tc Sn Sn O Sn O O O Sn O O O O O O", "tags": "100010111110100100110000101010101110111100001000010111000110101000100110121112112212122212122221121221112221121211222221211111121211212222111122111111111111111111111111111", "positions_angstrom": [[10.072, 0.107, 9.845], [2.773, 7.508, 6.055], [5.548, 6.995, 6.859], [3.584, 1.217, 7.8], [5.661, 4.71, 14.189], [3.217, 6.475, 8.565], [9.16, 5.481, 10.367], [2.339, 0.035, 9.766], [4.926, 0.247, 9.715], [4.683, 8.336, 11.91], [5.702, 3.451, 10.59], [2.497, 7.604, 7.654], [1.892, 9.438, 10.844], [8.548, 8.969, 5.897], [0.393, 4.509, 6.634], [8.81, 9.416, 12.02], [6.854, 7.806, 7.371], [10.115, 5.268, 8.996], [3.56, 0.972, 9.366], [2.148, 6.162, 12.845], [9.142, 8.653, 8.467], [6.147, 5.694, 6.097], [2.276, 0.732, 5.668], [8.913, 0.657, 7.434], [7.783, 2.557, 9.233], [10.33, 0.14, 5.29], [0.934, 10.079, 11.986], [8.212, 4.478, 7.341], [9.956, 0.014, 11.462], [4.796, 1.503, 5.518], [7.021, 2.512, 13.808], [2.027, 4.667, 6.587], [2.937, 6.613, 10.139], [9.365, 1.353, 12.094], [3.395, 2.254, 10.311], [0.05, 9.358, 8.888], [6.683, 3.769, 9.376], [10.1, 7.443, 13.108], [5.865, 8.675, 10.881], [7.414, 7.391, 13.199], [6.69, 4.342, 6.798], [7.545, 0.778, 5.174], [4.416, 7.71, 5.903], [2.776, 3.269, 6.178], [6.201, 10.233, 10.505], [5.593, 3.934, 7.94], [2.401, 5.958, 5.619], [9.656, 5.201, 7.449], [9.346, 6.672, 6.838], [6.395, 0.524, 11.878], [8.824, 0.057, 5.902], [4.286, 3.152, 11.276], [8.741, 7.767, 12.305], [0.95, 8.458, 9.921], [1.202, 10.078, 5.995], [2.55, 5.073, 8.075], [4.798, 6.534, 8.219], [8.803, 7.009, 10.855], [3.429, 4.468, 11.465], [6.364, 1.635, 5.931], [7.645, 4.967, 9.922], [6.475, 1.238, 7.513], [5.51, 3.07, 13.981], [3.366, 1.736, 6.284], [7.773, 1.135, 8.496], [0.888, 9.844, 7.585], [3.201, 6.016, 11.618], [8.456, 7.984, 7.163], [6.737, 3.186, 5.686], [3.209, 8.839, 11.513], [7.466, 10.442, 9.545], [1.851, 8.677, 5.402], [5.407, 3.332, 20.21], [5.245, 2.262, 23.927], [2.438, 7.619, 18.303], [8.733, 3.156, 20.225], [1.897, 8.69, 20.115], [3.494, 1.113, 24.351], [5.372, 10.057, 18.717], [3.505, 4.393, 20.628], [3.491, 10.179, 22.823], [6.997, 10.177, 22.822], [10.525, 2.277, 20.607], [5.244, 3.514, 22.345], [2.073, 2.03, 19.138], [6.996, 8.805, 24.292], [10.494, 8.804, 24.303], [8.755, 8.766, 22.34], [2.364, 7.83, 15.515], [3.492, 6.366, 24.352], [5.1, 7.134, 14.973], [5.244, 0.79, 22.536], [10.492, 4.924, 22.828], [8.744, 6.042, 22.532], [6.995, 1.112, 24.35], [9.173, 0.862, 14.857], [8.936, 8.771, 20.209], [5.244, 7.512, 23.924], [3.501, 6.058, 18.982], [1.736, 8.766, 22.34], [8.746, 3.516, 22.343], [10.549, 10.067, 20.63], [5.136, 4.753, 18.768], [6.96, 2.054, 20.469], [1.743, 0.793, 22.534], [3.491, 4.925, 22.83], [5.243, 6.039, 22.537], [10.856, 0.987, 18.994], [10.7, 7.546, 20.213], [6.996, 3.554, 24.298], [5.515, 7.173, 18.985], [8.746, 0.793, 22.531], [4.835, 9.697, 15.976], [1.638, 5.084, 18.9], [1.743, 3.515, 22.348], [3.49, 8.805, 24.291], [6.994, 6.364, 24.35], [8.746, 2.26, 23.925], [6.994, 4.926, 22.827], [7.172, 6.006, 14.748], [5.245, 8.764, 22.34], [3.446, 7.326, 20.519], [1.212, 5.177, 14.981], [2.904, 6.11, 14.964], [0.612, 2.759, 14.292], [7.063, 9.679, 20.642], [10.37, 4.747, 20.722], [8.746, 7.512, 23.923], [8.334, 6.992, 19.54], [10.49, 3.552, 24.301], [7.803, 0.868, 13.18], [5.194, 3.875, 16.837], [1.741, 7.513, 23.924], [8.935, 1.704, 18.811], [10.491, 6.36, 24.352], [10.494, 10.174, 22.825], [10.494, 1.109, 24.352], [1.742, 6.041, 22.536], [5.139, 8.816, 20.167], [9.181, 3.354, 16.152], [10.252, 9.245, 15.817], [6.938, 0.74, 18.697], [3.494, 3.555, 24.303], [1.743, 2.259, 23.93], [1.203, 9.72, 18.391], [8.616, 9.609, 18.43], [5.673, 2.444, 18.292], [3.456, 9.923, 20.697], [10.169, 2.155, 15.546], [7.29, 0.594, 16.763], [3.687, 5.235, 16.662], [8.83, 5.241, 14.332], [11.082, 1.483, 16.871], [10.231, 5.953, 19.051], [1.063, 8.276, 16.93], [4.896, 9.14, 13.33], [5.706, 8.794, 14.913], [8.441, 9.568, 16.375], [0.076, 5.545, 13.391], [7.2, 7.936, 15.945], [1.615, 3.556, 20.276], [10.217, 6.887, 17.336], [6.741, 5.21, 16.748], [4.552, 2.598, 12.763], [6.994, 5.805, 18.726], [4.849, 2.644, 15.371], [9.978, 4.804, 11.601], [6.905, 4.662, 20.592], [7.123, 9.862, 14.462], [4.557, 6.753, 12.19], [8.713, 4.568, 18.701]]}, "run_times": ["melt and quench of 2 cells with the learned potential PET-MAD, 64 runs (171 atoms): 4,347 to 7,940 s each on 4 vCPUs (AMD EPYC).", "r²SCAN relaxation, 126 runs (171 atoms): 133 to 1,594 s each on 16 vCPUs (AMD EPYC, Intel Xeon).", "HSE06 single point, 4 runs (171 atoms): 742 to 1,314 s each on 16 vCPUs (AMD EPYC)."]}